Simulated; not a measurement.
{"formula": "SrZrCu4Al2", "space_group": "P-6m2", "property": "magnetic moments under pressure", "method": {"name": "r²SCAN, from cells of slightly less and more volume with the shape and atoms relaxed, at 0 K", "program": "dft", "known_error": "In our tests of r²SCAN on three strongly magnetic metals, the net moment's fall with pressure was within 12% of the measured one in two of them, but three times too small in YFe₂, and in 29 crystals whose d ln m/d ln V was 1 or more, another meta-GGA found no magnetic order in half, and typically differed by a factor of two in the rest."}, "notes": ["The remaining notes are on the crystal's structure and ground state.", "r²SCAN can give a metal moments that are too large, or that the real one lacks, and can choose the wrong order."], "caution": "The crystal's structure or ground state is in some doubt; see the notes after the results.", "structure": {"cell": {"a": 4.274, "c": 9.028}, "sites": [["Sr", "1a", 0, 0, 0], ["Zr", "1d", "1/3", "2/3", 0.5], ["Cu", "2g", 0, 0, 0.348], ["Cu", "2h", "1/3", "2/3", 0.2159], ["Al", "2i", "2/3", "1/3", 0.3055]], "relaxed_in": "r²SCAN", "starting_structure": "a calculated one from the Open Quantum Materials Database"}, "values": {"log_moment_slope_with_log_volume": 0.02, "hydrostatic_bulk_modulus_GPa": 72.6}, "ground_state": {"method": "r²SCAN", "program": "dft", "energy_above_hull_meV_per_atom": 79, "magnetic_order": "ferromagnetic", "kind_of_order_is_decided_in_this_method": false}, "notes_on_the_results": {"notes": ["With 2% less and more volume (steps of 0.02 in ln V), and the shape and atoms relaxed, in the same magnetic order, the pressure changes by +1.51 and −1.39 GPa, which is a bulk modulus of 72.6 GPa. Each 1% of volume changes a by 0.21% and c by 0.58%.", "The integral of the spin density's size, which is 0.07 μB per atom, changes by −0.13% when squeezed and by −0.04% when stretched, so d ln m/d ln V is 0.02. The net moment changes by +0.001 and −0.002 μB per formula unit.", "The remaining notes are on the crystal's structure and ground state.", "The magnetic order is undecided, since no order with opposed spins was tried."]}, "run_times": {"this_property": ["r²SCAN relaxation in a fixed cell, 5 runs (8 atoms, 864 k-points, spin-polarised): from 23 s (2 steps) to 42 s (4 steps) on 16 vCPUs (Intel Xeon), summing to 2.7 min."]}}